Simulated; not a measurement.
{"property": "core-level binding energies and their shifts (XPS)", "surface": "bare Cu(111)", "species": "NH2 (amino radical), adsorbed whole. Its N is bonded to 2 Cu of the surface.", "structure_from": "r²SCAN+rVV10 in our DFT code relaxed it, after a search with a learned potential. It's the lowest structure found in which the adsorbate stays whole, and its reactions, which may lead lower, weren't searched for. In that functional it lies at -2.53 eV from the clean slab and the free adsorbate.", "series": ["Core levels after adsorption of NHx on bare Cu(111), changing the number of H", "Core levels after adsorption of the radicals CH3, NH2, OH and F on bare Cu(111), changing the element", "Core levels after adsorption of NH2 on the close-packed faces of bare metals, changing the metal", "Core levels after adsorption of NH2 on bare Cu, changing the face", "Core levels after adsorption of NH2 on the metals, nitrides and oxides that meet in selective deposition, changing the surface"], "slab": "The slab was cut from the bulk crystal, with 4 atomic layers. The lowest 2 are held at the bulk's places. Here its cell has 64 Cu, N and 2 H in all, on 0.88 nm², which makes 1.14 of the added species per nm².", "definition": "A binding energy is the energy that takes one electron out of that atom's core shell, with the other electrons relaxed and the nuclei held, as in the main line of an X-ray photoelectron spectrum (XPS). It counts from the Fermi level. For a shift from a gas, the clean face's work function is added. A shift is this line less the other, so that a positive one is a higher binding energy. Its initial-state part is the change in the depth of the shell's Kohn–Sham level without a hole, and its final-state part is the rest, which is negative where the hole is better screened. Satellites, multiplets and vibrations are left out.", "method": "Plane-wave PAW DFT in VASP 6.6.1, in r²SCAN, RPBE and PBEsol, all on that one structure, with a cutoff of 450 eV, real-space projectors, Gaussian smearing of 0.15 eV, a shifted 4×4 mesh, and the Coulomb kernel cut off across the vacuum. The PAW files are Cu, N_GW and H. Each energy is the difference of two self-consistent total energies, with and without the hole (ΔSCF). The hole is spherical and has no spin, and the rest of the core is frozen. The runs have no spin. The electron goes to the Fermi level. Our own classical correction, for a charge and its mirror image with the calculated dipole, takes out the repulsion of the hole's periodic images. Charges are Bader's, from critic2, and count the hole's own. They're only a rough guide to a shift, since a hole makes its atom's basin swell, and the border between two atoms of one element moves easily. So a species' gain of Bader electrons overstates what the hole draws from the slab, most of all where its atom is bonded to the surface. A bond here is a distance within about 0.4 Å of the sum of two covalent radii.", "scale": "The calculation gives only differences, so each functional is made to match one measured line of each element, which no shift depends on: N 1s at 405.52 eV in NH3 gas (as given by Jana and Herbert, 2023); Cu 2p3/2 at 932.7 eV from the Fermi level in copper (as given by the X-Ray Data Booklet).", "known_errors": "Our lab check was on faces of metals, clean and with atoms or small molecules. r²SCAN missed 19 measured shifts of the substrate's own top atoms by 0.07 eV on average, or 20% of their mean size (RPBE by 0.06 eV and PBEsol by 0.06 eV), and by 0.1 at most, and had the right sign in 15 of the 15 of 0.2 eV or more. It missed 34 binding energies by 0.20 eV on average, or 0.05% (RPBE by 0.26 eV and PBEsol by 0.27 eV), and by 0.7 at most. In a change of those from one species or surface to another it missed by 0.29 eV, or 23% of the changes' mean size. That met our own marks. On the molecules by which we chose the PAW files, r²SCAN's shifts differed on average from those of all-electron PySCF, whose whole core relaxes, by 0.04 eV for N (1%; 8 molecules; 0.02 eV in the final-state part alone) and 0.09 eV for Cu (16%; 3 molecules; 0.10 eV in the final-state part alone). In tests on Al, Cu or Ru, a line moved by 0.02 eV on average and 0.07 at most with the holes twice as far apart, at the same coverage (6 holes, in PBEsol); by 0.01 eV on average and 0.02 at most with a finer k-mesh (6 holes, in PBEsol); by 0.04 eV on average and 0.14 at most with a cutoff of 600 eV and exact projectors (6 holes, in r²SCAN). At the top of a tall species the holes' distance moved one by 0.11 eV. No thicker slab of a metal was tested. No shift of a surface species from a free molecule was checked against measurements, and such a one also has the error of the face's vacuum level. The lines are for this coverage, and include the field of the species in the other cells. In three PBEsol tests outside metals, a quarter of the coverage moved a line by 0.14 to 0.37 eV, or 14 to 27% of the species' change to the vacuum level. A line also depends on its structure: bonds 0.02 Å shorter moved one molecule's Hf 4f by 0.22 eV.", "substrate": {"about": "Its own lines are of a hole in a supercell of 64 atoms of the bulk crystal, at the slab's calculated lattice. The scales' crystals have lattices of their own, so even a pure metal's line can differ a little from the one that sets its scale.", "binding_energy_eV": {"Cu 2p3/2": {"r²SCAN": 932.8, "RPBE": 932.81, "PBEsol": 932.81}}, "clean_face's_work_function_eV": {"r²SCAN": 4.85, "RPBE": 4.61, "PBEsol": 4.92}, "work_function_with_the_species_in_r²SCAN_eV": 4.42}, "lines": [{"line": "N 1s", "atom": "N1", "which_is": "N in NH2, bonded to 2 H, and to 2 Cu of the surface", "atoms_like_it_with_itself": 1, "bond_lengths_ang": {"H": [1.02, 1.02], "surface Cu": [1.96, 1.96]}, "height_over_the_clean_face's_outermost_heavy_atom_ang": 1.6, "binding_energy_eV": {"r²SCAN": 397.51, "RPBE": 397.58, "PBEsol": 397.65}, "shifts": [{"from": "free NH3's N bonded to 3 H", "eV": {"r²SCAN": -3.15, "RPBE": -3.33, "PBEsol": -2.94}, "initial-state_part_in_r²SCAN_eV": 1.37, "final-state_part_in_r²SCAN_eV": -4.52}], "in_r²SCAN": {"bader_charge_without_and_with_the_hole_e": [-1.25, -1.24], "species'_gain_of_bader_electrons_with_the_hole": 0.55, "correction_for_the_hole's_images_already_included_eV": -0.01}}, {"line": "Cu 2p3/2", "atom": "Cu2", "which_is": "surface Cu bonded to 9 Cu, and to N of the species", "atoms_like_it_with_itself": 2, "bond_lengths_ang": {"Cu": "2.50 to 2.61", "species N": [1.96]}, "height_over_the_clean_face's_outermost_heavy_atom_ang": 0.1, "binding_energy_eV": {"r²SCAN": 932.5, "RPBE": 932.52, "PBEsol": 932.54}, "shifts": [{"from": "the substrate's own line", "eV": {"r²SCAN": -0.31, "RPBE": -0.29, "PBEsol": -0.27}, "initial-state_part_in_r²SCAN_eV": -0.12, "final-state_part_in_r²SCAN_eV": -0.19}], "in_r²SCAN": {"bader_charge_without_and_with_the_hole_e": [0.2, 0.69], "correction_for_the_hole's_images_already_included_eV": 0.0}}], "agreement_of_the_functionals": {"shifts_whose_sign_they_agree_on": 2, "shifts_whose_sign_they_disagree_on": 0, "their_mean_span": "0.21 eV, or 12% of the shifts' mean size"}, "clean_face's_top_atoms'_binding_energies_in_r²SCAN_eV": ["Cu bonded to 9 Cu, 0.0 Å deep: 932.48", "Cu bonded to 12 Cu, 2.0 Å deep: 932.77"], "structure": {"about": "In Å, with z along the outward normal. The atoms with lines are numbered, and the rest of the species and the slab's nearest atoms follow.", "cell_ang": [[10.07, 0.0, 0.0], [-5.035, 8.721, 0.0], [0.0, 0.0, 19.0]], "atoms": ["N1 0.00 0.00 0.00", "Cu2 -0.61 -1.14 -1.48", "H 0.70 -0.40 0.62", "H -0.71 0.41 0.60", "Cu 0.68 1.10 -1.48", "Cu -1.87 -3.29 -1.61", "Cu 0.66 -3.30 -1.61", "Cu -3.14 -1.11 -1.62", "Cu -0.60 -2.53 -3.60", "Cu -1.84 -0.39 -3.62", "Cu 0.65 -0.38 -3.61", "Cu 1.97 -1.14 -1.66", "Cu -1.93 1.11 -1.66"]}, "run_times": ["the ground state of a slab in VASP, in PBEsol and then RPBE and then r²SCAN (67 atoms): 926 s on 16 vCPUs (AMD EPYC).", "a core hole of a slab in VASP, in PBEsol and then RPBE and then r²SCAN, 2 runs (67 atoms): 1,338 to 1,466 s each on 16 vCPUs (AMD EPYC)."]}